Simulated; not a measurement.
{"formula": "KTl2CeCl6", "space_group": "P2_1/c", "property": "effective masses", "method": {"name": "r²SCAN+U without spin–orbit coupling or phonons, as the bare bands' conductivity masses, averaged over each edge's carriers at 300 K", "program": "The DFT code and BoltzTraP2 26.3.1"}, "notes": ["A carrier's mass is the harmonic mean over directions.", "The distance to the next band is the least at one k-point, among the states within 0.1 eV of the edge.", "A density-of-states mass is that of one band with both spins which would hold as many carriers.", "Spin–orbit coupling on its heavy atoms can change the masses markedly.", "The moments are held in their order, which a real crystal may have lost at 300 K. Another order, even of nearly the same energy, can halve or double a heavy mass.", "Values are capped at 50 mₑ. A heavier mass is only rough, and the interpolation's noise can make it far too light.", "These masses can depend strongly on the U, and with the same U two codes differed by a quarter in one of our tests. Real carriers in such a crystal may hop as small polarons, which are left out.", "Coordinates of k are in the reciprocal axes of the conventional cell.", "The remaining notes are on the crystal's structure and ground state.", "In our tests on UO₂, CeO₂ and CeF₃, the gap in r²SCAN+U was about 1 to 3 eV too narrow (against the measured gaps in Chen and Kaltsoyannis, J. Phys. Chem. C 126, 11426, 2022; Lukens et al., Chemical Science, 2023; and Itoh et al., Journal of Luminescence, 2009).", "r²SCAN+U can choose the wrong magnetic order, or give one to a crystal that really has none."], "caution": "Some of these results are doubtful; see the notes after them.", "structure": {"cell": {"a": 7.443, "b": 8.206, "c": 12.775, "beta": 122.27}, "sites": [["K", "2a", 0, 0, 0], ["Tl", "4e", 0.2074, 0.0765, 0.7368], ["Ce", "2d", 0.5, 0, 0.5], ["Cl", "4e", 0.1438, 0.1699, 0.4541], ["Cl", "4e", 0.2566, 0.7182, 0.423], ["Cl", "4e", 0.3978, 0.0604, 0.2611]], "relaxed_in": "r²SCAN+U (U = 1 eV on Ce)", "starting_structure": "a calculated one from the Alexandria database"}, "values": {"electron_mass_mₑ": "over 50", "electron_masses_by_direction_mₑ": {"along b": "over 50", "at 10° from a": "over 50", "at 10° from the normal to the ab plane": "over 50"}, "electron_density_of_states_mass_mₑ": 34, "effective_density_of_conduction_states_at_300_K_per_cm3": 4.9e+21, "conduction_bottom_at": "zone-boundary point k = (0.5, 0, 0)", "distance_to_the_next_conduction_band_of_its_spin_eV": 0.0, "distance_to_the_conduction_bottom_of_the_other_spin_eV": 0.82, "hole_mass_mₑ": "over 50", "hole_masses_by_direction_mₑ": {"at 21° from the normal to the bc plane": "over 50", "along b": "over 50", "along [10−1]": "over 50"}, "hole_density_of_states_mass_mₑ": 22, "effective_density_of_valence_states_at_300_K_per_cm3": 2.7e+21, "valence_top_at": "Γ", "distance_to_the_next_valence_band_of_its_spin_eV": 0.0, "distance_to_the_valence_top_of_the_other_spin_eV": 1.52}, "ground_state": {"method": "r²SCAN+U", "program": "dft", "energy_above_hull_meV_per_atom": 26, "magnetic_order": "ferromagnetic", "kind_of_order_is_decided_in_this_method": false}, "notes_on_the_results": {"notes": ["Electrons, whose edge lies at the zone-boundary point k = (0.5, 0, 0): 470 mₑ along b, 840 at 10° from a and 960 at 10° from the normal to the ab plane, with a harmonic mean of 690. Their density-of-states mass, that of one band with both spins which would hold as many carriers as all their valleys do, is 33.5 mₑ. Three bands of one spin meet at the edge, to within 5 meV. The other spin's edge lies about 0.82 eV higher.", "The valence band comes within 0.02 eV of its top at the zone-boundary point k = (0.5, 0, 0) too.", "Holes, whose edge lies at Γ: 6300 mₑ at 21° from the normal to the bc plane, 9400 along b and 42000 along [10−1], with a harmonic mean of 10000. Their band comes within 0.02 eV of that edge at the zone-boundary point k = (0.5, 0, 0), where the gap counts as direct. Their density-of-states mass, that of one band with both spins which would hold as many carriers as all their valleys do, is 22.4 mₑ. At the edge's own wavevector, the next band of its spin lies 0.01 eV lower. Among the states within 0.1 eV of the edge, that vertical distance falls to zero. The other spin's edge lies about 1.52 eV lower.", "HSE06 puts the conduction bottom at Γ, so the electrons' masses may differ from these.", "The gap of these bands, 2.17 eV, is well under HSE06's, 4.67, so their edges may be other states than the real ones, or have other shapes.", "The conduction band may be cerium's 4f, which r²SCAN misplaces.", "The interpolation failed our checks on a uniform k-mesh of 90 points, so these masses are from one of 600, with any finer points near the band edges.", "The remaining notes are on the crystal's structure and ground state.", "The magnetic order is undecided, since the lowest states are too close to rank with confidence. The spins lie 7.4 Å or more apart and hardly couple, so they would be paramagnetic at all but the lowest temperatures."], "on_the_method": {"known_error": "We have no test on magnets or on bands as narrow as its electrons' and holes', whose masses depend strongly on the functional and the U, and whose real carriers often hop as small polarons."}}, "run_times": {"this_property": ["r²SCAN+U single point with band energies, 12 runs (20 atoms, 60 k-points, spin-polarised): from 67 s (bands at 40 k-points) to 9.3 min (bands at 186 k-points) on 16 vCPUs (Intel Xeon), summing to 53 min.", "BoltzTraP2, band interpolation and Boltzmann transport, 3 runs (20 atoms, 8 bands): from 2 s (32 irreducible k-points) to 5 s (186 irreducible k-points) on 4 vCPUs, summing to 10 s.", "Together these used 14 vCPU-hours."]}}